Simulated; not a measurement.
{"formula": "MgAuF6", "space_group": "C2/c", "property": "altermagnetism and spin splitting", "method": {"name": "r²SCAN", "program": "dft", "known_error": "Its classing of a given order agreed with a second analysis for all 137 antiferromagnets in our tests, and r²SCAN overstated the largest splitting by 40% in the one metal that we set against photoemission (Yang et al., arXiv:2405.12575)."}, "notes": ["These values belong to the calculated collinear order, which may well not be the real one, and another order would have others.", "In the calculated order, spins are opposed in all of the Au–Au pairs at 4.72 Å and in none at 4.89 Å. The real crystal's pattern can be another.", "The remaining notes are on the crystal's structure and ground state.", "r²SCAN can choose the wrong magnetic order, or give one to a crystal that really has none."], "caution": "Some of these results are doubtful; see the notes after them.", "structure": {"cell": {"a": 4.888, "b": 8.642, "c": 9.437, "beta": 90.93}, "sites": [["Mg", "4e", 0, 0.3241, 0.25], ["Au", "4a", 0, 0, 0], ["F", "8f", 0.1579, 0.1549, 0.3762], ["F", "8f", 0.177, 0.4863, 0.3783], ["F", "8f", 0.1836, 0.1723, 0.8692]], "relaxed_in": "r²SCAN", "starting_structure": "a calculated one from the Alexandria database"}, "values": {"is_altermagnet": true, "largest_spin_moment_within_a_sphere_μB": 0.42, "wave_type": "d", "mean_splitting_in_the_top_1_eV_of_filled_states_eV": 0.012, "mean_splitting_in_the_bottom_1_eV_of_empty_states_eV": 0.034, "largest_splitting_in_those_filled_states_eV": 0.049, "is_clearly_below_other_sorts_of_order": false, "best_other_order_less_best_altermagnet_meV_per_magnetic_atom": 0.0}, "ground_state": {"method": "r²SCAN", "program": "dft", "energy_above_hull_meV_per_atom": 72, "magnetic_order": "antiferromagnetic"}, "notes_on_the_results": {"notes": ["It is an altermagnet, of d-wave type. No translation or inversion takes one spin's atoms to the other's, but a twofold rotation does. So the two spins' bands are split, with a sign that changes across two surfaces through Γ. Of the orders that were searched, the best that isn't an altermagnet lies within 0.5 meV per Au of it, which is too close to rank. That compares the best order of each sort on the structure and k-points of the search's rougher runs, and so leaves out what each gains by relaxing. An order that alternates from cell to cell is no altermagnet. For each of the 5 distinct ways to double the cell, the one that is most like this order was also run, with no atom moved from this order's own relaxed structure. The lowest of those, which alternates across the (001) planes, lies 0.6 meV per Au higher. The energy that is given for the best other order counts the lowest of the doubled cells too.", "The splittings leave out spin–orbit coupling, and are between each band and the same band of the other spin at its k-point. A mean splitting is over a mesh of 1,009 k-points that is skewed to keep off the planes where symmetry allows no splitting. The largest splitting found in the top 1 eV of the filled states is 0.049 eV, between −0.05 and 0.00 eV from the valence top, at a point near k = (0.5, 0.42, 0.33). Bands are paired in order of energy, which understates a splitting where they cross. Here k is in the reciprocal axes of the conventional cell. Spin–orbit coupling can quench or turn the moments of Au, so the real order is unsure.", "Its class and wave type belong to the distorted crystal, and can be others in space group P-31c, with which the relaxation began.", "The remaining notes are on the crystal's structure and ground state.", "The crystal's relaxation began in space group P-31c with 16 atoms in the primitive cell, and didn't keep that symmetry.", "Without a U, the gap in r²SCAN of a compound with moments on an open d shell can be several times too narrow."]}, "run_times": {"this_property": ["r²SCAN single point with band energies (16 atoms, 240 k-points, bands at 504 k-points, spin-polarised): 1.7 min on 16 vCPUs (Intel Xeon).", "r²SCAN single point, 6 runs (spin-polarised): from 13 s to 47 s (both of those: 32 atoms, 72 k-points) on 16 vCPUs, summing to 2.8 min.", "Together these used 72 vCPU-minutes."]}}